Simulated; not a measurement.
{"formula": "Ta3V3Sn2", "space_group": "Pmm2", "property": "magnetic ground state among collinear orders", "method": {"name": "r²SCAN", "program": "dft", "known_error": "On metals of V to Ni other than oxides and halides in our tests, it told rightly whether a magnet has a net moment or is an antiferromagnet in 82 of 96, made strong magnets' net moments 14% too large on average, and gave moments to 13 of 22 that have no magnetic order. Its competing phases and elements may have used any of our builds. Put on one zero, their energies agreed within 0.13 meV per atom in nine of ten, but about one magnetic run in fifty ended in another state."}, "notes": ["The moments are spins alone, and a site's is that within a sphere whose radius is about 0.4 of its atom's shortest bond.", "A label such as Ta1 counts that element's sites, in the structure's order.", "The values with spin–orbit coupling rest on a further run, with no atom moved and the spins started along c. All the others leave it out.", "Plain r²SCAN's moments in the antiferromagnetic metals that we tested were about right where the measured ones are large, but 1 to 2 μB too high where those are about 2 μB or less. Plain r²SCAN also gives moments, small or large, to many metals that have no magnetic order."], "caution": "Some of these results are doubtful; see the notes after them.", "values": {"magnetic_order": "antiferromagnetic", "kind_of_order_is_decided_in_this_method": true, "net_moment_μB_per_formula_unit": 0.0, "site_moments_μB": {"Ta1": [0.08, -0.08], "V1": [1.06, -1.06], "V2": [0.52, -0.52]}, "with_spin_orbit": {"sizes_of_spin_moments_μB": {"V": {"from": 0.52, "to": 1.04}}}, "without_it_on_the_same_k_points": {"sizes_of_spin_moments_μB": {"V": {"from": 0.53, "to": 1.05}}}, "list_of_orders": [{"order": "the ground state's order (spins opposed in all of the V2–V2 pairs at 2.44 Å, all of the V1–V2 pairs at 3.23 Å, all at 4.76 Å, none at 4.78 Å, all of the V1–V1 pairs at 5.09 Å, none at 5.11 Å and none at 5.23 Å)", "energy_meV_per_magnetic_atom": -6.9}, {"order": "spins opposed in all of the V1–V1 pairs at 5.09 Å, none at 5.11 Å and all at 5.23 Å (1.0 μB on only 1/3 of the V)", "energy_meV_per_magnetic_atom": -0.3}, {"order": "spins opposed in none of the V1–V1 pairs at 5.09 Å, none at 5.11 Å and all at 5.23 Å (0.9 μB on only 1/3 of the V)", "energy_meV_per_magnetic_atom": -0.1}, {"order": "parallel spins (0.3 to 0.8 μB on V)", "energy_meV_per_magnetic_atom": 0}]}, "structure": {"cell": {"a": 5.089, "b": 5.243, "c": 5.122}, "sites": [["Ta", "1a", 0, 0, 0], ["Ta", "2h", 0.5, 0.2495, 0.2359], ["V", "1a", 0, 0, 0.4924], ["V", "2f", 0.2616, 0.5, 0.7597], ["Sn", "1b", 0, 0.5, 0.2619], ["Sn", "1c", 0.5, 0, 0.7342]], "relaxed_in": "r²SCAN", "starting_structure": "a calculated one from the Open Quantum Materials Database"}, "ground_state": {"method": "r²SCAN", "program": "dft", "energy_above_hull_meV_per_atom": 84}, "notes_on_the_results": {"notes": ["By their coarse meshes of k-points, the list's energies can be several meV off.", "Spins are opposed in all of the V2–V2 pairs at 2.43 Å and in none at 2.66 Å. The spins form alternating (100) layers, 1.3 to 2.4 Å apart.", "This is the lowest state found from nine collinear starts. The list's distances and energies, per V, are from rougher runs with fewer k-points, on the structure relaxed from parallel spins. With the two compared states relaxed and with the full k-points, this state lies 8.8 meV per V below parallel spins. The list leaves out further states, from +2.3 up."]}}